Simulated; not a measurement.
{"material": "amorphous SiO₂/largely crystalline HfO₂ with an oxide layer of 50% Ga and 50% Ta", "family": "dipole layers between amorphous silica and largely crystalline hafnia", "design": {"dopant": "Ta", "codopant": "Ga", "share": 50}, "added_cations_1e14_per_cm2": {"Ga": 3.63, "Ta": 3.63}, "method": "Learned potentials made this structure. NEP89 quenched the two films, and PET-MAD relaxed them, and then, with every mass set to 25 u, melted the middle of the stack at 5000 K, held it at 3200 K for 4.5 ps, cooled it to 1400 K in 9 ps and then to 100 K, and relaxed it. r²SCAN at 500 eV (PAW, Γ point, dipole correction) then relaxed it for up to 12 steps, towards 0.12 eV/Å. Atoms tagged 0 stayed where the potentials put them, and those tagged 2 moved as one body. The undoped stacks' and crystalline oxides' values were calculated beforehand in the DFT code, with the same PAW files. A threshold shift is the vacuum step of a blank, which is the same stack with a layer of HfO₂, less this stack's.", "check_against_measurements": "This method missed its check: for six elements, differences between mean shifts were 0.32 V off, where 0.25 was allowed and predicting no change gives 0.44. That supports a large change's direction, and not its size. The other quantities are unchecked. No measured shift was compared for Ga.", "limits": "There is no silicon channel, gate metal or fixed charge, and the layer was put at the interface by hand. The potentials have no explicit long-range electrostatics. PET-MAD's energies favour large dipoles more than r²SCAN's do, so it probably exaggerates differences between layers. The slab's free faces can set its gap. The melt's height is fixed by an assumed volume for each oxide, which the added thickness mostly repeats.", "note": "This is one small glass. Its step scatters from glass to glass by 0.6 to 1.2 V, depending on the layer, so only the mean of many is a prediction. A state's shares are as the DFT code divides it among the atoms, and another division would give other shares.", "zero_of_the_shifts": "The blank only adds HfO₂ to HfO₂, which should shift nothing, yet its vacuum step lies 0.26 ± 0.05 V from that of the stack with no layer, for an unknown cause. So the zero of these shifts is unsure by about that much, and those from the blank were mostly more negative than the measured ones.", "threshold_shift_of_all_cells_V": {"mean": 0.022, "standard_error": 0.058, "cells": 127, "mean_from_the_stack_with_no_layer": 0.29}, "r2SCAN": {"vacuum_step_hafnia_less_silica_eV": -0.704, "slab_gap_eV": 3.922, "highest_filled_state_shares": {"O": 0.95, "Si": 0.0, "Hf": 0.05, "Ga": 0.0, "Ta": 0.0}, "lowest_empty_state_shares": {"O": 0.41, "Si": 0.03, "Hf": 0.1, "Ga": 0.04, "Ta": 0.42}, "threshold_shift_V": 0.157, "largest_force_left_eV_per_angstrom": 0.123, "dopants": {"Ga": {"effective_coordination_number": 3.86, "oxygen_bond_angstrom": 1.853, "share_of_its_oxygens_on_Si": 0.27, "share_of_its_oxygens_on_Hf": 0.53}, "Ta": {"effective_coordination_number": 4.31, "oxygen_bond_angstrom": 1.897, "share_of_its_oxygens_on_Si": 0.24, "share_of_its_oxygens_on_Hf": 0.65}}, "Si_O_Si_bridges": 42, "oxygens_on_one_Si": 12, "O_O_bonds": 0}, "structure_from_the_learned_potentials": {"cell_angstrom": [10.5, 10.5, 29.0], "elements": "O O Si Si O O O O O Si O O O Si Si Si O O Si O Si O O Si O Si O Si O O O O O O O Si Si O Si O Si Si Si O O O Si Si O Si O O O O Si O O Si O O O O O O Si O O O O O Si O Hf O O O O Hf Hf Hf O O O O O Hf O Hf O Hf O O O O Hf Hf O O Hf O O O Hf Hf Hf O O O O Hf O O Hf O O Hf Hf O O O O O O O O Hf O Hf O O O O Hf O O O Hf Hf O Hf O O Hf O O Ga O O Ga Ga O O O O O O O O Ta O O Ta Ta O Ta O O Ga", "tags": "010111000101001111101011001110110110000000100001010000011011101101010011221212221111212121112222121211121222112221121122122111121112122122211212111111111111111111111111", "positions_angstrom": [[4.548, 9.423, 6.218], [9.955, 3.6, 9.139], [1.286, 8.733, 8.827], [0.504, 2.508, 9.715], [4.053, 0.279, 10.31], [1.416, 7.331, 17.531], [8.358, 1.677, 8.388], [8.595, 7.397, 7.681], [8.01, 4.345, 7.493], [4.543, 6.591, 10.168], [7.079, 8.586, 5.728], [0.939, 0.27, 12.628], [4.397, 6.359, 8.604], [4.321, 5.8, 7.108], [4.913, 9.605, 11.063], [9.663, 9.757, 16.654], [8.438, 8.214, 9.962], [0.926, 6.428, 14.681], [6.625, 6.411, 12.184], [0.946, 1.65, 8.37], [9.354, 7.149, 9.13], [2.76, 8.645, 8.139], [6.049, 1.579, 9.624], [3.014, 4.017, 11.106], [8.089, 6.135, 5.502], [7.242, 4.876, 6.148], [6.574, 9.796, 10.84], [4.442, 1.746, 9.683], [9.857, 0.404, 15.475], [6.336, 0.711, 5.246], [4.354, 8.164, 10.529], [0.163, 5.182, 12.388], [6.229, 2.314, 7.285], [0.396, 4.294, 15.891], [1.712, 3.392, 10.364], [0.662, 1.818, 6.759], [0.393, 9.435, 6.152], [3.767, 2.085, 8.22], [6.037, 2.273, 5.688], [2.039, 2.406, 6.183], [8.977, 3.139, 7.957], [6.831, 1.205, 8.286], [0.519, 9.435, 11.794], [0.237, 0.528, 5.853], [6.647, 10.227, 7.665], [4.456, 2.57, 5.547], [3.451, 2.866, 6.802], [7.916, 8.958, 11.265], [1.895, 8.942, 5.71], [9.278, 5.147, 11.574], [9.952, 2.892, 6.674], [6.951, 3.549, 5.176], [3.434, 4.455, 7.084], [9.718, 8.455, 5.559], [8.378, 7.651, 6.094], [4.192, 2.979, 10.696], [8.753, 3.618, 11.56], [3.227, 8.516, 6.565], [1.206, 8.194, 12.548], [9.216, 5.85, 10.099], [8.168, 10.212, 17.253], [3.613, 6.975, 6.238], [0.06, 2.64, 13.39], [3.444, 5.551, 10.769], [6.135, 9.835, 6.167], [6.08, 6.282, 10.662], [0.512, 7.299, 9.003], [7.055, 8.056, 12.492], [0.296, 9.447, 7.765], [5.799, 5.492, 6.542], [9.423, 2.301, 12.215], [1.12, 9.48, 10.266], [1.469, 0.095, 22.294], [5.304, 8.849, 21.815], [8.431, 5.741, 16.075], [0.1, 0.099, 23.767], [9.896, 5.266, 18.188], [9.306, 1.845, 23.395], [1.468, 7.095, 22.293], [9.306, 8.844, 23.397], [9.226, 7.815, 19.289], [1.934, 2.195, 15.126], [4.306, 9.135, 17.581], [0.241, 9.917, 17.831], [5.349, 7.098, 23.773], [5.155, 5.672, 19.348], [8.161, 0.095, 23.823], [0.886, 5.368, 19.447], [2.581, 1.845, 22.011], [8.381, 4.003, 17.289], [1.076, 3.528, 20.2], [5.787, 4.905, 15.43], [0.101, 7.098, 23.768], [8.16, 3.596, 23.822], [4.053, 8.844, 23.398], [6.717, 7.095, 22.299], [1.249, 7.21, 20.196], [0.053, 5.351, 21.81], [6.572, 6.436, 16.424], [7.829, 1.846, 22.011], [5.388, 5.858, 13.058], [3.907, 2.691, 17.371], [4.752, 2.135, 19.147], [1.468, 3.595, 22.294], [10.389, 6.387, 16.404], [8.16, 7.094, 23.824], [5.349, 0.097, 23.772], [7.829, 5.346, 22.01], [9.28, 0.232, 19.882], [0.246, 8.963, 19.645], [7.831, 8.845, 22.011], [5.349, 3.597, 23.773], [4.053, 5.345, 23.399], [6.821, 5.07, 18.103], [7.768, 2.767, 15.913], [4.053, 1.844, 23.4], [4.682, 9.135, 19.819], [3.987, 0.398, 19.822], [0.054, 8.85, 21.811], [5.303, 5.35, 21.816], [2.908, 4.049, 12.741], [0.1, 3.597, 23.766], [2.908, 3.596, 23.822], [5.934, 0.916, 17.767], [5.554, 2.773, 13.839], [7.738, 1.062, 18.896], [6.651, 2.54, 19.661], [6.718, 0.094, 22.3], [6.655, 9.888, 19.847], [4.64, 6.18, 17.342], [6.408, 7.1, 20.22], [2.908, 0.095, 23.822], [0.294, 1.702, 19.579], [0.053, 1.85, 21.809], [2.582, 8.846, 22.007], [1.37, 0.11, 20.204], [9.305, 5.345, 23.396], [6.717, 3.596, 22.299], [5.302, 1.851, 21.815], [1.14, 4.388, 13.986], [3.056, 4.451, 15.18], [2.908, 7.095, 23.821], [6.204, 9.761, 16.706], [2.581, 5.346, 22.009], [1.278, 2.143, 17.874], [1.77, 8.04, 14.266], [10.225, 1.677, 10.889], [8.259, 1.49, 12.986], [7.148, 1.89, 14.417], [7.555, 8.26, 19.384], [9.329, 9.453, 11.905], [3.234, 7.607, 15.392], [1.728, 9.762, 14.959], [9.625, 8.257, 16.067], [2.175, 4.855, 18.011], [4.306, 3.992, 19.735], [8.072, 5.818, 12.462], [3.819, 7.316, 19.393], [3.291, 7.519, 17.231], [4.668, 9.636, 12.665], [6.496, 0.123, 14.835], [0.88, 0.818, 14.444], [4.665, 4.354, 14.112], [6.07, 8.102, 15.262], [2.257, 3.332, 16.85], [6.75, 8.043, 17.72], [9.127, 2.517, 18.519], [5.981, 9.16, 13.776]]}, "structure_after_r2SCAN": {"cell_angstrom": [10.5, 10.5, 29.0], "elements": "O O Si Si O O O O O Si O O O Si Si Si O O Si O Si O O Si O Si O Si O O O O O O O Si Si O Si O Si Si Si O O O Si Si O Si O O O O Si O O Si O O O O O O Si O O O O O Si O Hf O O O O Hf Hf Hf O O O O O Hf O Hf O Hf O O O O Hf Hf O O Hf O O O Hf Hf Hf O O O O Hf O O Hf O O Hf Hf O O O O O O O O Hf O Hf O O O O Hf O O O Hf Hf O Hf O O Hf O O Ga O O Ga Ga O O O O O O O O Ta O O Ta Ta O Ta O O Ga", "tags": "010111000101001111101011001110110110000000100001010000011011101101010011221212221111212121112222121211121222112221121122122111121112122122211212111111111111111111111111", "positions_angstrom": [[4.548, 9.423, 6.218], [9.964, 3.625, 9.116], [1.286, 8.733, 8.827], [0.519, 2.539, 9.691], [4.07, 0.305, 10.294], [1.621, 7.601, 17.526], [8.358, 1.677, 8.388], [8.595, 7.397, 7.681], [8.01, 4.345, 7.493], [4.565, 6.614, 10.154], [7.079, 8.586, 5.728], [1.02, 0.292, 12.537], [4.397, 6.359, 8.604], [4.321, 5.8, 7.108], [4.943, 9.636, 11.035], [9.851, 9.874, 16.521], [8.474, 8.27, 9.925], [1.08, 6.414, 14.756], [6.622, 6.444, 12.105], [0.946, 1.65, 8.37], [9.358, 7.161, 9.128], [2.76, 8.645, 8.139], [6.06, 1.621, 9.62], [3.008, 4.066, 11.076], [8.089, 6.135, 5.502], [7.242, 4.876, 6.148], [6.602, 9.842, 10.803], [4.452, 1.777, 9.679], [10.028, 0.509, 15.334], [6.336, 0.711, 5.246], [4.397, 8.189, 10.503], [0.124, 5.23, 12.438], [6.229, 2.314, 7.285], [0.161, 4.257, 15.769], [1.703, 3.45, 10.336], [0.662, 1.818, 6.759], [0.393, 9.435, 6.152], [3.767, 2.085, 8.22], [6.037, 2.273, 5.688], [2.039, 2.406, 6.183], [8.977, 3.139, 7.957], [6.831, 1.205, 8.286], [0.537, 9.432, 11.789], [0.237, 0.528, 5.853], [6.647, 10.227, 7.665], [4.456, 2.57, 5.547], [3.451, 2.866, 6.802], [7.948, 9.005, 11.228], [1.895, 8.942, 5.71], [9.26, 5.166, 11.589], [9.952, 2.892, 6.674], [6.951, 3.549, 5.176], [3.434, 4.455, 7.084], [9.718, 8.455, 5.559], [8.378, 7.651, 6.094], [4.186, 3.025, 10.666], [8.797, 3.628, 11.516], [3.227, 8.516, 6.565], [1.167, 8.195, 12.594], [9.204, 5.884, 10.122], [8.338, 10.243, 17.094], [3.613, 6.975, 6.238], [0.083, 2.63, 13.318], [3.439, 5.599, 10.744], [6.135, 9.835, 6.167], [6.123, 6.293, 10.57], [0.512, 7.299, 9.003], [7.086, 8.068, 12.401], [0.296, 9.447, 7.765], [5.799, 5.492, 6.542], [9.45, 2.293, 12.148], [1.145, 9.458, 10.267], [1.776, -0.234, 22.009], [5.611, 8.52, 21.53], [8.647, 5.902, 15.953], [0.408, -0.23, 23.482], [10.087, 5.224, 18.111], [9.613, 1.516, 23.11], [1.776, 6.766, 22.008], [9.613, 8.514, 23.112], [9.529, 7.803, 18.733], [2.093, 2.352, 14.91], [4.477, 9.027, 17.404], [0.428, 10.096, 17.699], [5.656, 6.769, 23.488], [5.483, 5.442, 19.137], [8.468, -0.234, 23.538], [1.079, 5.003, 19.314], [2.888, 1.516, 21.726], [8.813, 3.918, 16.887], [1.426, 3.146, 19.918], [6.004, 4.965, 15.152], [0.409, 6.769, 23.483], [8.468, 3.266, 23.536], [4.361, 8.514, 23.113], [7.025, 6.766, 22.014], [1.526, 6.838, 19.944], [0.361, 5.022, 21.525], [6.763, 6.392, 16.317], [8.136, 1.516, 21.726], [5.314, 5.963, 12.913], [4.113, 2.5, 17.308], [4.982, 1.974, 19.196], [1.776, 3.266, 22.009], [10.505, 6.517, 16.45], [8.468, 6.765, 23.539], [5.657, -0.232, 23.487], [8.137, 5.017, 21.725], [9.454, 0.158, 19.695], [0.703, 8.618, 19.274], [8.139, 8.515, 21.726], [5.657, 3.268, 23.488], [4.36, 5.015, 23.114], [7.087, 4.944, 17.821], [7.91, 2.778, 15.611], [4.361, 1.515, 23.115], [5.02, 8.949, 19.568], [4.219, 0.154, 19.687], [0.362, 8.52, 21.526], [5.61, 5.021, 21.531], [2.89, 4.1, 12.699], [0.408, 3.267, 23.481], [3.216, 3.267, 23.536], [6.123, 0.851, 17.789], [5.556, 2.793, 13.681], [7.966, 1.086, 18.819], [6.869, 2.585, 19.66], [7.026, -0.235, 22.015], [6.966, 9.772, 19.755], [4.858, 6.046, 17.178], [6.837, 6.836, 19.952], [3.216, -0.234, 23.537], [0.548, 1.349, 19.223], [0.361, 1.521, 21.524], [2.89, 8.516, 21.722], [1.648, -0.212, 19.911], [9.612, 5.016, 23.111], [7.024, 3.266, 22.014], [5.61, 1.521, 21.53], [1.127, 4.4, 13.977], [3.203, 4.515, 15.144], [3.215, 6.766, 23.536], [6.389, 9.77, 16.594], [2.888, 5.016, 21.724], [1.404, 2.122, 17.524], [1.85, 8.065, 14.275], [10.25, 1.676, 10.832], [8.258, 1.45, 12.819], [7.146, 1.897, 14.22], [7.888, 8.175, 19.235], [9.357, 9.479, 11.888], [3.368, 7.567, 15.29], [1.926, 9.844, 14.86], [9.93, 8.391, 15.902], [2.309, 4.905, 17.703], [4.432, 3.857, 19.5], [8.015, 5.778, 12.463], [4.149, 7.143, 19.23], [3.51, 7.402, 17.125], [4.694, 9.654, 12.632], [6.525, 0.154, 14.728], [1.061, 0.882, 14.329], [4.732, 4.41, 13.986], [6.246, 8.107, 15.174], [2.586, 3.252, 16.708], [6.879, 8.055, 17.637], [9.334, 2.425, 18.232], [6.011, 9.155, 13.719]]}, "run_times": ["melt and quench of 2 cells with the learned potential PET-MAD, 64 runs (168 atoms): 1,980 to 5,431 s each on 4 vCPUs (AMD EPYC, Intel Xeon).", "r²SCAN relaxation, 128 runs (168 atoms): 87 to 1,129 s each on 16 vCPUs (AMD EPYC, Intel Xeon).", "HSE06 single point, 4 runs (168 atoms): 411 to 964 s each on 16 vCPUs (AMD EPYC, Intel Xeon)."]}